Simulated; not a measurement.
{"formula": "CuNiF4", "space_group": "Pc", "property": "relaxed structure and formation energy", "method": {"name": "r²SCAN+U (U = 3 eV on Cu and 2.4 eV on Ni)", "program": "dft", "known_error": "On oxides, oxysalts and halides of mono- and divalent Cu in our tests, each left out of the fit of its elements' energies, it missed measured formation enthalpies by 0.02 eV per atom on average. Its competing phases and elements may have used any of our builds. Put on one zero, their energies agreed within 0.13 meV per atom in nine of ten, but about one magnetic run in fifty ended in another state."}, "notes": ["A learned potential took the relaxation's first steps, and DFT finished it. No distortion of lower symmetry was looked for, except any that an order of spins or orbitals brings, so the crystal may be unstable against one.", "The hull is built from a list of measured and predicted phases of these elements, in the same method. Most of those were relaxed by a learned potential and then loosely by DFT, which in a few left the potential's cell as it was.", "The energies of the metals with a U, and of O₂, F₂ and Cl₂, each have a shift that is fitted to measured formation enthalpies.", "In our tests on fluorides of Cr and Co, the method favoured the metal's higher valence by about 0.2 eV per metal atom, which bears on the energy above the hull.", "A label such as F1 counts that element's sites, in the structure's order.", "The formation energy is relative to Cu's fitted energy, Ni's fitted energy and F₂'s fitted energy.", "In our tests on five chlorides and bromides, the gap in r²SCAN with a U was up to 1.5 eV too narrow. We have tested no fluoride, whose gap may be several eV too narrow.", "r²SCAN+U can choose the wrong magnetic order, or give one to a crystal that really has none.", "Where Cu is beyond divalent, the gap and the moments can be false: r²SCAN with a U gave both to LaCuO₃, whose films are paramagnetic metals (Wang et al., arXiv:2504.07369, 2025).", "With a U, an order of the d orbitals can distort a crystal far more than it really does."], "caution": "Some of these results are doubtful; see the notes after them.", "structure": {"cell": {"a": 5.149, "b": 4.557, "c": 5.684, "beta": 93.23}, "sites": [["Cu", "2a", 0, 0.2504, 0], ["Ni", "2a", 0.4966, 0.2475, 0.7056], ["F", "2a", 0.1726, 0.0078, 0.712], ["F", "2a", 0.3313, 0.4812, 0.9618], ["F", "2a", 0.6667, 0.0101, 0.973], ["F", "2a", 0.8268, 0.4779, 0.7596]], "relaxed_in": "r²SCAN+U (U = 3 eV on Cu and 2.4 eV on Ni)", "before_relaxation": {"source": "a calculated one from the Alexandria database", "space_group": "Pnc2", "cell": {"a": 5.157, "b": 4.626, "c": 5.734}, "sites": [["Cu", "2a", 0, 0, 0], ["Ni", "2b", 0.5, 0, 0.2992], ["F", "4c", 0.1664, 0.2329, 0.2658], ["F", "4c", 0.3343, 0.7365, 0.5379]]}}, "values": {"formation_energy_eV_per_atom": -2.076, "energy_above_hull_meV_per_atom": 17, "band_gap_eV": 2.78, "gap_is_direct": false, "least_direct_gap_eV": 2.93, "density_g_per_cm3": 4.94, "volume_Å3_per_atom": 11.1, "magnetic_order": "antiferromagnetic", "kind_of_order_is_decided_in_this_method": true, "net_moment_μB_per_formula_unit": 0.0, "dimensions_of_bonding": 3, "is_polar": true, "nearest_neighbours_Å": {"Cu–F": 1.87, "Ni–F": 2.0}, "neighbours": {"Cu": "6 F at 1.87 to 2.20 Å [CuF₆ octahedron, uneven bonds, angles 79 to 99°]", "Ni": "6 F at 2.00 to 2.03 Å [NiF₆ octahedron, angles 81 to 96°]", "F1": "2 Cu at 1.87 and 2.20 Å and 1 Ni at 2.00 Å", "F2": "2 Ni at 2.01 and 2.03 Å and 1 Cu at 2.03 Å", "F3": "2 Ni at 2.01 and 2.02 Å and 1 Cu at 2.03 Å", "F4": "2 Cu at 1.90 and 2.16 Å and 1 Ni at 2.01 Å"}, "shortest_distances_of_other_pairs_Å": {"Cu–Ni": 3.01, "Ni–Ni": 3.63, "Cu–Cu": 3.64}, "lowest_mixture_of_other_formulas": [{"formula": "CuF2", "space_group": "P2_1/c", "share_of_atoms": 0.5, "formation_energy_eV_per_atom": -1.878, "structure_is_from": "the Materials Project"}, {"formula": "NiF2", "space_group": "P4_2/mnm", "share_of_atoms": 0.5, "formation_energy_eV_per_atom": -2.309, "structure_is_from": "the Materials Project"}], "energy_above_that_mixture_meV_per_atom": 17}, "notes_on_the_results": {"notes": ["The crystal's relaxation began in space group Pnc2 with 12 atoms in the primitive cell, and didn't keep that symmetry.", "Through its 6 F, Cu shares edges with 2 Ni, and corners with 4 Cu (Cu–F–Cu 127 to 128°) and 4 Ni. Through its 6 F, Ni shares edges with 2 Cu, and corners with 4 Cu and 4 Ni (Ni–F–Ni 128 to 130°).", "Another structure of this formula, one built by analogy with a form of LiCoF₄, in space group P2_1/c, lies 16 meV per atom below the crystal. That structure has a formation energy of −2.092 eV per atom and 11.2 Å³ per atom, and is listed with 12 atoms in its primitive cell. On its own mesh of k-points, that structure's gap is 2.8 eV in r²SCAN+U (a full calculation may find another magnetic order, and a gap that differs by about 1 eV).", "Occupations of the d shells' natural orbitals, out of 1 for each spin, with U = 3 eV on Cu and 2.4 eV on Ni: Cu, majority 1.00 × 3, 0.99 × 2 and minority 1.00 × 3, 0.99, 0.20; Ni, majority 1.00 × 5 and minority 1.00 × 3, 0.10 × 2.", "The electrons with a U may settle in several states, and this is the lowest that a search found in this cell. The orbitals with a U have less symmetry than the starting structure, and the atoms were free to follow.", "The band gap is indirect, from the zone-boundary point k = (0.5, 0, 0) to a point near k = (0.31, 0.3, 0.4). The least direct gap lies at Γ. Here k is in the reciprocal axes of the conventional cell."]}, "run_times": {"relaxation_and_ground_state": ["The learned potential PET-OMat, first guess at the structure, which DFT may not use (12 atoms): 10 s on 4 vCPUs (AMD EPYC).", "r²SCAN+U single point, 28 runs: from 11 s (12 atoms, 72 k-points, light settings) to 32 s (24 atoms, 40 k-points, spin-polarised, light settings) on 4 vCPUs (AMD EPYC), summing to 12 min.", "r²SCAN+U single point, 3 runs (spin-polarised): from 13 s (24 atoms, 40 k-points, light settings) to 32 s (12 atoms, 280 k-points) on 16 vCPUs (AMD EPYC), summing to 65 s.", "r²SCAN+U search for the lowest filling of the orbitals, 3 runs (12 atoms, 24 k-points, spin-polarised, light settings): 22 s to 3.0 min each on 4 vCPUs (AMD EPYC), summing to 4.4 min.", "r²SCAN+U relaxation, 3 runs (12 atoms, spin-polarised): from 12 s (72 k-points, 6 steps) to 59 s (280 k-points, 6 steps) on 16 vCPUs (AMD EPYC), summing to 91 s.", "r²SCAN+U single point with band energies, 2 runs (12 atoms, 280 k-points, spin-polarised): 36 s (bands at 67 k-points) and 42 s (bands at 199 k-points) on 16 vCPUs (AMD EPYC).", "Together these used 2.1 vCPU-hours."]}}